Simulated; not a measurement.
{"formula": "CaRhGa6", "space_group": "P4/mmm", "property": "relaxed structure and formation energy", "method": {"name": "r²SCAN", "program": "dft", "known_error": "On alloys and other crystals with few anions or none in our tests, it missed measured formation enthalpies by 0.05 eV per atom and volumes by 1.5% on average. Its competing phases and elements may have used one too. Put on one zero, their energies agreed within 0.13 meV per atom in nine of ten, but about one magnetic run in fifty ended in another state."}, "notes": ["A learned potential took the relaxation's first steps, and DFT finished it. No distortion of lower symmetry was looked for, except any that an order of spins or orbitals brings, so the crystal may be unstable against one.", "The hull is built from a list of measured and predicted phases of these elements, in the same method. Most of those were relaxed by a learned potential and then loosely by DFT, which in a few left the potential's cell as it was.", "In our tests the cohesive energies of 22 transition metals missed by 0.4 eV per atom on average, and a compound carries its elements' errors in proportion.", "The states at the Fermi level are averaged over about 0.1 eV.", "A label such as Ga1 counts that element's sites, in the structure's order.", "The formation energy is relative to fcc Ca, fcc Rh and α-Ga.", "Our list of phases has no other structure of this formula, so none was compared."], "values": {"formation_energy_eV_per_atom": -0.474, "energy_above_hull_meV_per_atom": 13, "cohesive_energy_eV_per_atom": 3.54, "band_gap_eV": 0.0, "states_at_fermi_level_per_eV_per_atom": 0.29, "unenhanced_sommerfeld_coefficient_mJ_per_K2_per_mol_of_atoms": 0.69, "density_g_per_cm3": 6.31, "volume_Å3_per_atom": 18.47, "magnetic_order": "none", "dimensions_of_bonding": 3, "is_polar": false, "nearest_neighbours_Å": {"Ga–Ga": 2.42, "Rh–Ga": 2.53, "Ca–Ga": 3.22}, "neighbours": {"Ca": "16 Ga (8 at 3.22 and 8 at 3.47 Å)", "Rh": "8 Ga at 2.53 Å [cube]", "Ga1": "5 Ga (1 at 2.42 and 4 at 2.62 Å) and 4 Ca at 3.22 Å", "Ga2": "2 Rh at 2.53 Å, 7 Ga (2 at 2.62, 1 at 2.79 and 4 at 2.98 Å) and 2 Ca at 3.47 Å"}, "lowest_mixture_of_other_formulas": [{"formula": "CaRh2Ga8", "space_group": "Pbam", "share_of_atoms": 0.688, "formation_energy_eV_per_atom": -0.516, "structure_is_by_analogy": true}, {"formula": "CaGa4", "space_group": "I4/mmm", "share_of_atoms": 0.312, "formation_energy_eV_per_atom": -0.422, "structure_is_from": "the Materials Project"}], "energy_above_that_mixture_meV_per_atom": 13}, "structure": {"cell": {"a": 4.216, "c": 8.312}, "sites": [["Ca", "1a", 0, 0, 0], ["Rh", "1b", 0, 0, 0.5], ["Ga", "2h", 0.5, 0.5, 0.1456], ["Ga", "4i", 0, 0.5, 0.332]], "relaxed_in": "r²SCAN", "before_relaxation": {"source": "a calculated one from the Open Quantum Materials Database", "space_group": "P4/mmm", "cell": {"a": 4.271, "c": 8.37}, "sites": [["Ca", "1a", 0, 0, 0], ["Rh", "1b", 0, 0, 0.5], ["Ga", "2h", 0.5, 0.5, 0.1458], ["Ga", "4i", 0, 0.5, 0.3318]]}}, "notes_on_the_results": {"notes": ["The relaxed crystal is itself among the listed phases, one from OQMD.", "No moments survive from a start with parallel spins."]}, "run_times": {"relaxation_and_ground_state": ["The learned potential PET-MAD, first guess at the structure, which DFT may not use (8 atoms): 11 s on 4 vCPUs (AMD EPYC).", "r²SCAN single point, 4 runs (8 atoms): from 6 s (216 k-points, light settings) to 17 s (576 k-points) on 4 vCPUs (AMD EPYC), summing to 47 s.", "r²SCAN relaxation (8 atoms, 294 k-points, 5 steps): 17 s on 4 vCPUs (AMD EPYC).", "r²SCAN relaxation (8 atoms, 576 k-points, 5 steps): 10 s on 16 vCPUs (AMD EPYC).", "r²SCAN single point with band energies (8 atoms, 294 k-points, bands at 158 k-points): 18 s on 4 vCPUs (AMD EPYC).", "Together these used 8.9 vCPU-minutes."]}}